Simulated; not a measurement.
{"formula": "K2CdNpO6", "space_group": "Fm-3m", "property": "band gap", "method": {"name": "HSE06, without phonons or spin–orbit coupling", "program": "dft"}, "notes": ["HSE06 exaggerates a metal's splitting of the spins, and can make a half-metal of one that really has no such gap, or no moments.", "The calculation keeps the crystal's symmetry, so it could miss a gap that needs orbitals or charges to order, or atoms to pair.", "The remaining notes are on the crystal's structure and ground state.", "Without a U, r²SCAN can turn an insulating oxide or halide with moments into a metal.", "r²SCAN can give a metal moments that are too large, or that the real one lacks, and can choose the wrong order."], "caution": "Some of these results are doubtful; see the notes after them.", "values": {"band_gap_eV": 0.0, "gap_of_one_spin_eV": 2.88, "sizes_of_the_largest_moments_within_atomic_spheres_μB": {"O": 0.14}}, "structure": {"cell": {"a": 8.449}, "sites": [["K", "8c", 0.25, 0.25, 0.25], ["Cd", "4a", 0, 0, 0], ["Np", "4b", 0.5, 0.5, 0.5], ["O", "24e", 0.2654, 0, 0]], "relaxed_in": "r²SCAN", "starting_structure": "a calculated one from the Alexandria database"}, "ground_state": {"method": "r²SCAN", "program": "dft", "energy_above_hull_meV_per_atom": 101, "band_gap_eV": 0.0, "band_gap_with_spin_orbit_eV": 0.0, "magnetic_order": "ferromagnetic"}, "notes_on_the_results": {"notes": ["It is a half-metal in HSE06: the majority spin has a gap of 2.88 eV, with the Fermi level about 0.4 eV above the gap's lower edge.", "In r²SCAN it isn't a half-metal.", "The remaining notes are on the crystal's structure and ground state.", "Spin–orbit coupling takes the ground state's density of states at the Fermi level from 0.45 to 0.54 per eV per atom."], "on_the_method": {"known_error": "In our tests HSE06 and r²SCAN disagreed on which magnets are half-metals, as on Co₂MnSi and Co₂FeSi, and we have no test of one spin's gap against measurement."}}, "run_times": {"this_property": ["HSE06 single point with band energies (10 atoms, 5×5×5 k-mesh, bands at 8 k-points, spin-polarised): 3.2 min on 16 vCPUs (Intel Xeon).", "PBEsol+U single point, 2 runs (10 atoms, 16 k-points, spin-polarised): 6 to 7 s each on 4 vCPUs (Intel Xeon).", "HSE06 single point (10 atoms, 5×5×5 k-mesh, spin-polarised): 84 s on 16 vCPUs (Intel Xeon).", "Together these used 74 vCPU-minutes."]}}